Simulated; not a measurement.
{"formula": "RaH2", "space_group": "P6_3/mmc", "property": "refractive index and optical absorption", "method": {"name": "r²SCAN with spin–orbit coupling, by independent particles, with the shift that would give HSE06's gap without the coupling, and without excitons, local fields or phonons", "program": "dft", "known_error": "In our tests it missed 15 measured gaps of compounds of Tl, Pb or Bi by 0.4 eV on average, mostly too low, and eight refractive indices were 4% too high."}, "notes": ["Each transition is smeared by 0.1 eV, which limits how well an onset is placed.", "The onsets share the error of HSE06's gap. In our tests on 150 semiconductors to which it gave 1 to 4 eV, HSE06 missed the measured gap by 0.3 eV on average, and was up to about 1 eV too narrow in ionic ones.", "The remaining notes are on the crystal's structure and ground state.", "Nearly all the compounds of Ra from which the hull is built are copies of like elements' compounds, so a missing competing phase is likelier than usual.", "The gap in r²SCAN is typically 20 to 30% too narrow, by our tests."], "caution": "The crystal's structure or ground state is in some doubt; see the notes after the results.", "values": {"refractive_index_at_long_wavelengths": 2.06, "electronic_permittivity": 4.24, "refractive_index_at_589_nm": 2.15, "refractive_index_at_589_nm_by_polarisation": {"across c": 2.16, "along c": 2.12}, "birefringence_at_long_wavelengths": 0.037, "birefringence_at_589_nm": 0.041, "abbe_number": 16, "onset_of_direct_absorption_at_1_per_μm_eV": 3.72, "onset_above_band_gap_eV": 0.93, "onset_of_direct_absorption_at_10_per_μm_eV": 4.19, "direct_absorption_at_589_nm_per_μm": 0, "efficiency_of_an_ideal_solar_cell_0.5_μm_thick_by_direct_absorption_percent": 0.4}, "structure": {"cell": {"a": 4.604, "c": 6.198}, "sites": [["Ra", "2c", "1/3", "2/3", 0.25], ["H", "2a", 0, 0, 0], ["H", "2d", "1/3", "2/3", 0.75]], "relaxed_in": "r²SCAN", "starting_structure": "a guess, made by putting other elements into another crystal's structure, with its cell estimated from like compounds, by learned potentials and a fit to DFT's volumes"}, "ground_state": {"method": "r²SCAN", "program": "dft", "energy_above_hull_meV_per_atom": 21, "magnetic_order": "none"}, "notes_on_the_results": {"notes": ["Every transition is moved up by 0.48 eV, which without the coupling would make the least direct gap 3.89 eV, as in HSE06. The coupling narrows r²SCAN's least direct gap by 0.26 eV, to 3.15 eV, which the shift makes 3.63 eV. It leaves r²SCAN's band gap as it is, so the band gap is taken as the 2.79 eV in HSE06.", "Some polarisation reaches 1 per μm at 3.68 eV, and at 3.78 eV all of them do, a spread of 0.09 eV. By axis, it is first reached at 3.78 eV across c and 3.68 eV along c.", "Up to 11 eV, the mean ε₂, smoothed by 0.1 eV, has a peak of 9.2 at 5.4 eV.", "Sunlight (AM1.5G) offers 3.2 mA/cm² above the band gap of 2.79 eV, of which a film 500 nm thick on a mirror, with no reflection at its front, absorbs 0.2 by direct transitions. With only the radiative loss of a perfect absorber with that gap, a film's efficiency would be 0.4%. With so indirect a gap a real film also absorbs with a phonon's help, as silicon does, and could be far more efficient.", "Without the coupling, by the same functional and shift, absorption would reach 1 per μm at 3.89 eV, which is 1.10 eV above its band gap of 2.79 eV; the index at 589 nm would be 2.14; the Abbe number would be 16.3; a film's efficiency would be 0.1%.", "The remaining notes are on the crystal's structure and ground state.", "The crystal lies 21 meV per atom above another structure of this formula, one built by analogy with a form of BaH₂, in space group Pnma."]}, "run_times": {"this_property": ["r²SCAN single point (6 atoms, 384 k-points): 7 s on 4 vCPUs (Intel Xeon).", "HSE06 single point with band energies (6 atoms, 100 k-points, bands at 1 k-point): 4 s on 16 vCPUs (AMD EPYC).", "r²SCAN+SOC single point with band energies (6 atoms, 100 k-points, with a search for the band edges over many further k-points): 7 s on 16 vCPUs (AMD EPYC).", "r²SCAN+SOC single point with independent-particle optics (6 atoms, 180 k-points, 38,880-point k-mesh for the optics, 66 empty bands): 17 min on 32 vCPUs (Intel Xeon).", "r²SCAN single point with independent-particle optics (6 atoms, 180 k-points, 38,880-point k-mesh for the optics, 33 empty bands): 43 s on 16 vCPUs (AMD EPYC).", "r²SCAN single point with independent-particle optics (6 atoms, 180 k-points, 33 empty bands, k·p interpolation between the k-points): 3.3 min on 4 vCPUs (Intel Xeon).", "Together these used 9.4 vCPU-hours."]}}